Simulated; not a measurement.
{"property": "capture of carriers at a defect's level", "host": "Hf₀.₅Zr₀.₅O₂ in hafnia's polar orthorhombic form, with Hf and Zr in alternate (001) planes", "formula": "HfZrO4", "space_group": "Pc", "defect": "Al on a site of Zr next to W on a site of Hf", "symbol": "Al_Zr–W_Hf", "level": "(-1/-2)", "method": "Every value is calculated by DFT, and not measured, in our plane-wave PAW DFT code. Each is under its method's name: the screened hybrid HSE06; DD-r²SCAN, which is r²SCAN with a share of 1/ε∞ = 0.205 of unscreened exact exchange; the middle-range hybrid HISS; or plain r²SCAN, whose gap is too narrow. The cell has 144 sites, on r²SCAN's lattice, with one mean-value k-point and smooth cutoffs centred on 510 eV (HSE06 and HISS) and 540 eV (DD-r²SCAN and r²SCAN). Each charge's start came from a search of many sites, shapes and spins in r²SCAN and HSE06, on an earlier build. HSE06 relaxed those starts. To find two states that a downhill path joins, one charge's structure is then given the other charge and relaxed. Each method relaxed both states at those spins, and followed each along the line through the minima, with closed shells kept unpolarised. Lower electronic states were searched for at both minima's structures, and not at the other points. The points take a looser SCF tolerance than the default, which moved a test's energy by under 0.2 meV. Where the carrier leaves its orbital on the defect, the difference of the two curves is extended as a straight line. Levels have Kumagai and Oba's correction (Phys. Rev. B 89, 195205), and count from that method's own band edges. The ions beyond the cell are added, as a second vibration that a point charge displaces, to the relaxation energies, Huang–Rhys factors, light, barriers and cross-sections. Cross-sections follow Alkauskas, Yan and Van de Walle (Phys. Rev. B 90, 075202), on each method's anharmonic curves. All take HSE06's electron–phonon coupling with the bands within 26 meV of the edge, uncorrected for the cell's charge, and a point charge's Sommerfeld factor at HSE06's harmonic mean mass. That analysis is by our own code. There is no spin–orbit coupling, dispersion term, vibrational entropy or narrowing of the gap by vibrations.", "lab_check": {"result": "This kind missed most of the marks that were set before it was compared with measurements. Only its levels passed. The figures are HSE06's, mostly for Si, Ge and GaN, and no gate oxide or silicon nitride was checked.", "levels": "Passed in HSE06 and DD-r²SCAN, and missed in the other two. 55 of 57 were found, and missed by 0.13 eV on average (10% of the gap), and by up to 0.67. DD-r²SCAN's missed by 0.13, HISS's by 0.18 and r²SCAN's by 0.28. Differences within a host missed by 0.14 eV, which is 90% of their mean size, though those over 0.2 eV had the right sign in 93% of pairs. The only three in oxides (Ga₂O₃ and ZnO) were all about 0.4 eV too shallow (34 to 71% of their depth). HSE06's gaps of GaN and AlN are 8% too narrow, and the other hybrids' 5 to 16% too wide. Oxides' gaps may be further off.", "relaxation_energies": "Missed. 20 were too large by 0.17 eV on average (53% of the measured mean), as an offset and not a factor, and the other hybrids' were larger still. In GaN about 0.07 eV of that comes from how the measured ones are defined. Changes within a host were good to 28%, and those over 0.1 eV had the right sign in 96% of pairs. Ten phonon energies were 37% too low, largely as they leave out the ions beyond the cell.", "light": "Missed. All 16 energies were too low, by 0.45 eV on average (17%; DD-r²SCAN's missed by 12% and HISS's by 11%) and by up to 1.3 in ZnO, though changes over 0.2 eV within a host all had the right sign. Ten widths in GaN were within 11% on average, but their order was unreliable.", "cross_sections": "Missed badly. 30 of 44 got a value. The 16 that release under three times their relaxation energy were off by a median factor of 10, and by up to 10⁵. The other 14 were off by a median factor of about 6,000, and by up to 10¹⁰ or more, nearly all too low, as were all 7 at attractive centres.", "barriers": "Missed. The cross-sections' own had a value for only 11, which missed by 0.02 eV on average, or as much as their size. Of the 16 classical barriers on the curves, 8 were under 0.1 eV, and the rest were 0.12 to 2.3 eV. So a high barrier or a small cross-section here doesn't show that the real capture is slow."}, "known_error": "A random sample, of 69 levels of 25 defects, was repeated in HSE06 in a cell about twice as large, at one k-point. In gaps over 2 eV the levels moved by 0.3% of the gap on average, the relaxation energies by 1.5% of their mean and the barriers by 5% of theirs. In narrower gaps those were 1.3%, 7% and 27%, the last mostly in a few cases. Cross-sections typically moved under twofold, but at worst by over 10⁵ (in Ge). By the later, fuller set of those repeats, about one in nine distances between the minima, and one in seven Huang–Rhys factors, moved by 10% or more. Searching 26 crossings in all coordinates changed their barriers by about 20% of their mean, and lowered 5 by over 0.1 eV. In a small cell, VASP's HSE06 repeated 172 sums of the two relaxation energies to 0.3% of their mean in the wider gaps, and to 0.5% in the narrower. In one more it ended in another electronic state, and was 55% higher. A barrier that rests on an extended curve is rough. Searching 61 defects again, with three times the random moves, found a lower state at 7 of their 183 stable charges (4%).", "definitions": "Q is the mass-weighted distance along the straight line from the higher charge's minimum (x = 0) to the lower's (x = 1). A charge's relaxation energy is its energy at the other's structure above its own minimum. Its phonon energy is from the cell's curvature along Q about that minimum, and its Huang–Rhys factor counts the phonons in its relaxation. A barrier on the curves is the least classical energy at which the two states meet, with the carrier at its band's edge. Tunnelling or a crossing off the line can make a real activation energy far lower, and a repulsive centre's field adds to it. Marcus's is (released − λ)²/4λ, for the mean relaxation energy λ, where the two are within twofold. A capture is inverted if it releases more than the final charge's relaxation energy. Light's energies are vertical ones, between the level and that band's edge. They're given where they lie in the gap and both charges keep the carrier on the defect, and don't show that it glows. A width is at half height, for a Gaussian. It takes one vibration along the line for all those in the cell, and so is narrower than they would give wherever soft and stiff ones both take part. A cross-section is for direct capture by many phonons alone, into one final structure, and is the coefficient over √(3kT/m), with the density-of-states mass. It leaves out capture through excited or hydrogen-like states, other vibrations, Auger capture and light, so a real one can be far larger. The carrier is taken to be in its band, though many oxides trap holes by themselves. A host's atom between the sites, with an empty site beside it, has sometimes just swung aside by about 1 Å, with its bonds whole. A small v is a vacancy.", "notes_with_values_in_HSE06_unless_they_name_another_method": ["In this host HSE06 traps a hole with no defect, about 0.35 eV from its band's edge. So a defect binds one only by as much as its level is deeper than that.", "Some of these results are doubtful; see the notes after them."], "band_gap_eV": {"HSE06": 5.62, "DD-r²SCAN": 6.33, "HISS": 6.49, "r²SCAN": 4.47}, "level_above_valence_band_eV": {"HSE06": 4.87, "DD-r²SCAN": 5.21, "HISS": 5.52, "r²SCAN": 4.13}, "distance_between_the_minima_u½Å": {"HSE06": 4.61, "DD-r²SCAN": 4.53, "HISS": 4.36, "r²SCAN": 4.63}, "longest_move_of_an_atom_Å": {"HSE06": 0.34, "DD-r²SCAN": 0.33, "HISS": 0.32, "r²SCAN": 0.34}, "part_of_each_relaxation_energy_from_ions_beyond_the_cell_eV": 0.29, "states": [{"charge": -1, "net_spin_μB": 2, "structure_in_HSE06": "One W lies on a 7-fold site of Hf, with 7 O at 2.02 to 2.27 Å. One Al lies 0.30 Å from a 7-fold site of Zr, with 6 O at 1.89 to 2.09 Å. Those two atoms are 3.19 Å apart.", "relaxation_energy_eV": {"HSE06": 1.39, "DD-r²SCAN": 1.44, "HISS": 1.47, "r²SCAN": 1.32}, "phonon_energy_meV": {"HSE06": 26, "DD-r²SCAN": 27, "HISS": 28, "r²SCAN": 26}, "Huang_Rhys_factor": {"HSE06": 46.0, "DD-r²SCAN": 46.0, "HISS": 46.0, "r²SCAN": 44.0}}, {"charge": -2, "net_spin_μB": 3, "structure_in_HSE06": "One W lies 0.33 Å from a 7-fold site of Hf, with 6 O at 2.07 to 2.18 Å. One Al lies on a 7-fold site of Zr, with 6 O at 1.88 to 2.07 Å. Those two atoms are 3.19 Å apart.", "relaxation_is_a_rough_one_from_an_extended_curve_in": "HSE06, DD-r²SCAN, HISS and r²SCAN", "relaxation_energy_eV": {"HSE06": 1.3, "DD-r²SCAN": 1.39, "HISS": 1.51, "r²SCAN": 1.12}, "phonon_energy_meV": {"HSE06": 21, "DD-r²SCAN": 22, "HISS": 23, "r²SCAN": 19}, "Huang_Rhys_factor": {"HSE06": 51.0, "DD-r²SCAN": 54.0, "HISS": 56.0, "r²SCAN": 47.0}}], "electron_capture": {"reaction": "Al_Zr–W_Hf(-1) + e⁻ → Al_Zr–W_Hf(-2)", "centre": "repulsive", "energy_released_eV": {"HSE06": 0.75, "DD-r²SCAN": 1.12, "HISS": 0.98, "r²SCAN": 0.33}, "barrier_rests_on_an_extended_curve_in": "HSE06, DD-r²SCAN, HISS and r²SCAN", "barrier_on_the_curves_eV": {"HSE06": 0.08, "DD-r²SCAN": 0.02, "HISS": 0.06}, "Marcus's_barrier_eV": {"HSE06": 0.06, "DD-r²SCAN": 0.02, "HISS": 0.04, "r²SCAN": 0.16}, "absorbed_light_that_frees_the_carrier_eV": {"HSE06": 2.14, "DD-r²SCAN": 2.56, "HISS": 2.45, "r²SCAN": 1.66}, "direct_multiphonon_cross_section_at_300_K_cm²": {"HSE06": 2.5e-18, "DD-r²SCAN": 2e-17, "HISS": 3.8e-18, "r²SCAN": 6.9e-20}, "its_range_among_the_hybrids_in_decades": 0.9, "in_HSE06": {"coupling_eV_per_u½Å": 0.0067, "coupling_taken_at": "Al_Zr–W_Hf(-2)", "Sommerfeld_factor_at_300_K": 0.015, "coefficient_at_300_K_cm³_per_s": 2.2e-11, "cross_section_cm²": {"150 K": 2.6e-19, "450 K": 7e-18}, "its_activation_energy_near_300_K_eV": 0.07}}, "hole_capture": {"reaction": "Al_Zr–W_Hf(-2) + h⁺ → Al_Zr–W_Hf(-1)", "centre": "attractive", "energy_released_eV": {"HSE06": 4.87, "DD-r²SCAN": 5.21, "HISS": 5.52, "r²SCAN": 4.13}, "barrier_rests_on_an_extended_curve_in": "HSE06, DD-r²SCAN, HISS and r²SCAN", "barrier_on_the_curves_eV": {"HSE06": "over 2.5", "DD-r²SCAN": "over 2.5", "HISS": "over 2.5", "r²SCAN": "over 2.5"}, "Marcus's_barrier_eV": {"HSE06": 2.31, "DD-r²SCAN": "over 2.5", "HISS": "over 2.5", "r²SCAN": 1.74}, "emitted_light_eV": {"HSE06": 3.48, "DD-r²SCAN": 3.77, "HISS": 4.04, "r²SCAN": 2.81}, "its_width_at_0_K_eV": {"HSE06": 0.46, "DD-r²SCAN": 0.47, "HISS": 0.49, "r²SCAN": 0.45}, "doubts_on_the_cross_section": "In HSE06 the capture releases over three times its relaxation energy, where one vibration gives far too little, and other routes usually take over. An attractive centre often captures much faster through its hydrogen-like states.", "direct_multiphonon_cross_section_at_300_K_cm²": {"HSE06": "under 1e-24", "DD-r²SCAN": "under 1e-24", "HISS": "under 1e-24", "r²SCAN": "under 1e-24"}, "in_HSE06": {"coupling_eV_per_u½Å": 0.02, "coupling_taken_at": "Al_Zr–W_Hf(-2)", "Sommerfeld_factor_at_300_K": 18.0}}, "agreement_between_methods": {"the_level_lies": {"in the gap's upper half": "HSE06, DD-r²SCAN, HISS and r²SCAN"}, "the_lower_barrier_on_the_curves_is": {"the electron's": "HSE06, DD-r²SCAN, HISS and r²SCAN"}, "the_electron's_capture_is": {"not inverted": "HSE06, DD-r²SCAN, HISS and r²SCAN"}, "the_hole's_capture_is": {"inverted": "HSE06, DD-r²SCAN, HISS and r²SCAN"}, "range_of_λ_among_the_hybrids_as_percent_of_its_mean": 11}, "atoms_in_HSE06": {"orbital_that_takes_the_carrier": "By Löwdin's projections at x = 0.5 and one k-point, which can make like atoms differ, it has 62% on W1 (mostly d), and 2% on the half of the atoms that is furthest from the defect.", "bonds_and_near_distances_that_change_most_Å_from_-1_to_-2": ["O11–W1 2.265 → 2.829", "O8–W1 2.051 → 2.153", "Zr2–O11 2.257 → 2.156", "Hf1–O11 2.131 → 2.032", "O11–Zr4 2.112 → 2.017", "O5–W1 2.035 → 2.120"], "columns": "atom | place at x = 0, in Å from the defect's middle | move to x = 1, in Å | moments at x = 0 and 1, in μB | Bader charges likewise", "nearest_atoms": ["W1 | -1.04 0.07 1.21 | 0.21 -0.10 0.16 | 1.53 2.21 | 2.50 2.07", "Al1 | 1.04 -0.07 -1.21 | -0.01 0.01 -0.02 | 0.01 0.02 | 2.58 2.58", "O1 | 0.62 -0.99 0.39 | 0.07 -0.04 -0.04 | 0.04 0.08 | -1.44 -1.45", "O2 | 2.07 -1.46 -2.05 | 0.01 0.00 -0.03 | 0.00 0.00 | -1.48 -1.48", "O3 | -0.50 -0.96 -2.07 | 0.00 0.00 -0.01 | 0.00 0.00 | -1.43 -1.44", "O4 | -0.54 -0.95 2.88 | -0.06 0.03 0.33 | 0.03 0.08 | -1.33 -1.34", "O5 | -1.98 -1.58 0.48 | 0.03 -0.02 -0.01 | 0.06 0.06 | -1.34 -1.36", "O6 | 2.50 0.98 -0.26 | 0.01 0.00 -0.01 | 0.00 0.00 | -1.46 -1.46", "O7 | 0.34 1.29 -2.56 | 0.02 -0.02 -0.03 | 0.00 0.00 | -1.47 -1.47", "O8 | -0.04 1.32 -0.09 | 0.00 0.00 -0.04 | 0.04 0.06 | -1.39 -1.43", "O9 | -2.44 1.03 2.44 | 0.02 0.02 -0.04 | 0.05 0.04 | -1.35 -1.37", "O10 | 0.16 1.42 2.41 | 0.04 0.04 0.05 | 0.03 0.06 | -1.36 -1.37", "O11 | -2.63 1.04 -0.08 | -0.19 0.18 -0.14 | 0.02 0.03 | -1.36 -1.34", "Zr1 | 1.22 0.06 3.69 | 0.00 -0.01 0.03 | 0.01 0.08 | 2.73 2.69", "Zr2 | -1.35 2.39 -1.34 | -0.02 -0.01 0.03 | 0.01 0.02 | 2.73 2.74", "Hf1 | -3.69 2.41 1.17 | -0.02 0.01 0.00 | 0.01 0.01 | 2.78 2.77", "Zr3 | -1.40 -2.63 3.72 | -0.03 -0.04 0.04 | 0.01 0.05 | 2.74 2.71", "Zr4 | -4.01 0.06 -1.35 | -0.03 0.02 0.00 | 0.01 0.01 | 2.73 2.72"]}, "curves_in_HSE06": {"columns": "x | Q in u½Å | the cell's energy in eV above its own minimum, of Al_Zr–W_Hf(-1) | of Al_Zr–W_Hf(-2). Brackets mark a point that the curve leaves out, as one charge's electrons are changing their state there or before it, and a dash one that wasn't obtained.", "points": ["-0.92 | -4.23 | 2.667 | (3.522)", "-0.73 | -3.36 | 1.457 | (2.321)", "-0.52 | -2.41 | 0.648 | (1.522)", "-0.31 | -1.45 | 0.203 | (1.085)", "0.00 | 0.00 | 0.000 | (0.864)", "0.25 | 1.15 | 0.094 | 0.589", "0.50 | 2.30 | 0.338 | 0.277", "0.75 | 3.45 | 0.685 | 0.071", "1.00 | 4.61 | 1.102 | 0.000", "1.35 | 6.23 | 1.797 | 0.144", "1.72 | 7.92 | (2.735) | 0.601", "2.10 | 9.65 | – | 1.401", "2.49 | 11.47 | – | 2.600"]}, "host_crystal": {"primitive_cell_Å": ["0.0000 5.0511 0.0000", "-0.0077 0.0000 5.0781", "5.2654 0.0000 -0.0080"], "supercell_matrix": [[-2, 1, -1], [1, -2, -1], [-1, -2, 1]], "nearest_image_Å": 12.5, "means_over_directions_in_r²SCAN": {"optical_permittivity": 4.88, "static_permittivity": 23.6, "mean_longitudinal_optical_phonon_meV": 83}, "masses_of_one_band_and_valley_in_HSE06": {"electron": {"density_of_states": 1.8, "harmonic_mean": 1.8}, "hole": {"density_of_states": 2.5, "harmonic_mean": 1.7}}}, "notes_on_the_results": {"notes_with_values_in_HSE06_unless_they_name_another_method": ["This Al_Zr–W_Hf(-2) lies 0.18 eV above the lowest that was found at that charge, and so is metastable. The level between the two charges' lowest states is at 4.68 eV from the valence band's edge."]}, "run_times": ["HSE06 relaxation and search for lower electronic states in our DFT code, 4 runs (144 atoms): 36 to 47 s each on one H100.", "HSE06 in our DFT code: both charges' relaxations, the points of both curves, and the searches for lower electronic states (144 atoms): 285 s on one H100.", "HSE06 relaxation of the perfect supercell, and band edges in the primitive cell, in our DFT code (144 atoms): 24 s on one H200.", "HSE06 electron–phonon couplings with the band edges in our DFT code (144 atoms): 99 s on one H100.", "DD-r²SCAN in our DFT code: both charges' relaxations, the points of both curves, and the searches for lower electronic states (144 atoms): 310 s on one H100.", "DD-r²SCAN relaxation of the perfect supercell, and band edges in the primitive cell, in our DFT code (144 atoms): 24 s on one H200.", "HISS in our DFT code: both charges' relaxations, the points of both curves, and the searches for lower electronic states (144 atoms): 321 s on one H100.", "HISS relaxation of the perfect supercell, and band edges in the primitive cell, in our DFT code (144 atoms): 34 s on one H200.", "r²SCAN in our DFT code: both charges' relaxations, the points of both curves, and the searches for lower electronic states (144 atoms): 1,353 s on 32 vCPUs (Intel Xeon 6975P-C).", "r²SCAN relaxation of the perfect supercell, and band edges in the primitive cell, in our DFT code (144 atoms): 17 s on 32 vCPUs (AMD EPYC)."]}